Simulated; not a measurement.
{"series": "V on Mg's site in MgO, at each charge, as a scatterer of heat", "what_changes": "the charge", "about": "These values are gathered from the members' own records, and the series may have further members that aren't given here. A pair of members is compared in the methods that have both. The methods disagree on it if two put it in opposite orders, each by more than any stated margin, and it's otherwise too close to tell if one is within that margin. Signs are counted likewise. A percentage is null where the mean size is within the margin. Agreement between methods doesn't show that they're right.", "quantities": [{"quantity": "the thermal resistivity that 1e20 defects per cm³ add at 300 K, in m K/kW", "methods_and_checks": ["Each value is from VASP's force constants in that method, our T-matrix for one defect, and phono3py's Boltzmann equation, with our own sum over the three lowest branches. HSE06 and PBEsol take part of their force constants from r²SCAN, so the three aren't independent. Scattering by free carriers is left out, and for dopants that give them the measured added resistivity is typically four times r²SCAN's. For other impurities r²SCAN's is typically off by a factor of 1.6, either way. Both missed our pass mark of 1.5. Defects nearly always lower the conductivity, so the tally of signs says little here."], "members": [{"member": "a charge of +1", "r²SCAN": 2.47, "PBEsol": 2.94}, {"member": "a charge of 0", "r²SCAN": 2.22, "HSE06": 2.08, "PBEsol": 2.36}], "agreement": {"all methods": {"on_each_member's_sign": {"agree": 2, "disagree": 0}, "on_each_pair's_order": {"agree": 1, "disagree": 0}}, "PBEsol against r²SCAN": {"on_each_member's_sign": {"agree": 2, "disagree": 0}, "on_each_pair's_order": {"agree": 1, "disagree": 0}, "mean_difference": 0.305, "mean_absolute_difference_as_percent_of_the_mean_size": 13.0, "mean_absolute_difference_in_changes_between_members_as_percent_of_their_mean_size": 132.0}}}, {"quantity": "the fall in the conductivity, as a mean over directions, at 300 K with 1e20 defects per cm³, in per cent", "methods_and_checks": ["Each value is from VASP's force constants in that method, our T-matrix for one defect, and phono3py's Boltzmann equation, with our own sum over the three lowest branches. HSE06 and PBEsol take part of their force constants from r²SCAN, so the three aren't independent. Scattering by free carriers is left out, and for dopants that give them the measured added resistivity is typically four times r²SCAN's. For other impurities r²SCAN's is typically off by a factor of 1.6, either way. Both missed our pass mark of 1.5. Defects nearly always lower the conductivity, so the tally of signs says little here."], "members": [{"member": "a charge of +1", "r²SCAN": 11.1, "PBEsol": 12.9}, {"member": "a charge of 0", "r²SCAN": 10.1, "HSE06": 9.6, "PBEsol": 10.6}], "agreement": {"margin": 1.0, "all methods": {"on_each_member's_sign": {"agree": 2, "disagree": 0}, "on_each_pair's_order": {"agree": 0, "disagree": 0, "too_close_to_tell": 1}}, "PBEsol against r²SCAN": {"on_each_member's_sign": {"agree": 2, "disagree": 0}, "on_each_pair's_order": {"agree": 0, "disagree": 0, "too_close_to_tell": 1}, "mean_difference": 1.15, "mean_absolute_difference_as_percent_of_the_mean_size": 10.8, "mean_absolute_difference_in_changes_between_members_as_percent_of_their_mean_size": null}}}, {"quantity": "the guest's mean stiffness against being moved alone, as a change in per cent from that of the atom that it replaces", "methods_and_checks": ["Each value is from VASP's force constants in that method, our T-matrix for one defect, and phono3py's Boltzmann equation, with our own sum over the three lowest branches. HSE06 and PBEsol take part of their force constants from r²SCAN, so the three aren't independent. Scattering by free carriers is left out, and for dopants that give them the measured added resistivity is typically four times r²SCAN's. For other impurities r²SCAN's is typically off by a factor of 1.6, either way. Both missed our pass mark of 1.5."], "members": [{"member": "a charge of +1", "r²SCAN": 76.0, "PBEsol": 72.0}, {"member": "a charge of 0", "r²SCAN": 53.0, "HSE06": 51.0, "PBEsol": 46.0}], "agreement": {"margin": 2.0, "all methods": {"on_each_member's_sign": {"agree": 2, "disagree": 0}, "on_each_pair's_order": {"agree": 1, "disagree": 0}}, "PBEsol against r²SCAN": {"on_each_member's_sign": {"agree": 2, "disagree": 0}, "on_each_pair's_order": {"agree": 1, "disagree": 0}, "mean_difference": -5.5, "mean_absolute_difference_as_percent_of_the_mean_size": 8.5, "mean_absolute_difference_in_changes_between_members_as_percent_of_their_mean_size": 13.0}}}]}